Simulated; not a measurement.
{"material": "amorphous Ga₀.₉Sr₀.₁O₁.₄₅ on 4H-SiC", "family": "amorphous insulators on GaN and silicon carbide", "design": {"channel": "4H-SiC", "host": "Ga", "guest": "Sr", "share": 0.1, "nitrogen": 0}, "what": "one cell of amorphous Ga₀.₉Sr₀.₁O₁.₄₅", "formula": "Ga44Sr5O71", "method": "Quenched from the melt with the learned potential PET-MAD, which also gave the vibrations, and relaxed with its cell in r²SCAN (our DFT code). The gap with vibrations is from one snapshot, so its difference from the gap at rest is noisy. A gap is at Γ. It passes over one filled level for every 20 anions, and up to as many empty ones that are spread over fewer than ten atoms. The optical permittivity is from r²SCAN in VASP.", "check_against_measurements": {"summary": "Barriers for holes were compared with 18 photoemission values from three groups, mostly of simple oxides on GaN. A change of insulator within one group's values was 0.63 eV off, against 1.03 eV for predicting no change, but among the metal oxides alone it was hardly better than predicting no change. Barriers for electrons failed the same check (1.6 eV off, no better than no change), and oxynitrides, the interface's own dipole and the other properties are unchecked.", "properties": {"barrier for holes": {"bar": "missed, with an error in a change of 0.63 eV, where 0.5 was allowed and predicting no change gives 1.03", "least_change_taken_as_resolved": "0.65 eV"}}, "failed": {"barrier for electrons": "an error in a change of 1.63 eV, against a bar of 0.50 and 1.60 for predicting no change"}}, "known_limit": "Against 12 measured cases on GaN and SiC, ten of this method's conduction edges were within about 0.8 eV, as often high as low. MgO's was about 3 eV too low, and that of an oxide of Al and Ti 1.5 eV too high. So a change in the barrier for electrons between insulators was no better than predicting none.", "caveats": ["By our own rule, a cell is partly crystallised if its cations' strongest Bragg peak is over half a perfect crystal's. Glassy ones have 0.15 to 0.4 of it, and some lie between.", "The hybrid's gaps of these glasses can miss those of real films by about 2 eV either way. Silica's is 9.9 eV against a measured 8.9 (Afanas'ev and Stesmans, 2000), and MgO's barriers on GaN are 2.3 eV for holes and 0.1 for electrons, against a measured 1.2 and 2.8 (Supardan and colleagues, 2019)."], "quench_ps": 13.8, "partly_crystallised": false, "density_g_cm3": 5.037, "optical_permittivity_zz": 3.437, "gap_ev": {"r2scan": 2.713, "hse06": 3.853, "dielectric_dependent_pbe0": 4.997, "dielectric_dependent_pbe0_with_vibrations": 4.73}, "cations": {"Ga": {"anions_around": 4.364, "median_bond_angstrom": 1.888}, "Sr": {"anions_around": 7.8, "median_bond_angstrom": 2.677}}, "largest_force_left_ev_angstrom": 0.024, "structure_from_learned_potential": {"lattice_angstrom": [[11.58, 0.0, 0.0], [0.0, 11.58, 0.0], [0.0, 0.0, 11.58]], "sites_fractional": [["O", 0.7488, 0.9344, 0.6827], ["O", 0.6848, 0.7185, 0.5367], ["O", 0.9518, 0.8632, 0.8491], ["O", 0.6629, 0.9542, 0.4756], ["O", 0.4313, 0.4545, 0.3336], ["O", 0.1354, 0.9979, 0.0642], ["O", 0.3064, 0.7607, 0.7012], ["Ga", 0.7053, 0.6064, 0.4211], ["Sr", 0.9642, 0.4506, 0.7326], ["O", 0.0783, 0.283, 0.8242], ["O", 0.0941, 0.6516, 0.5364], ["O", 0.0647, 0.0588, 0.7988], ["O", 0.6461, 0.3688, 0.7404], ["O", 0.6283, 0.5111, 0.5343], ["Ga", 0.0874, 0.1518, 0.1147], ["O", 0.3111, 0.9586, 0.2435], ["Ga", 0.2924, 0.9665, 0.0813], ["Ga", 0.2192, 0.0641, 0.5014], ["Sr", 0.2344, 0.4435, 0.207], ["Ga", 0.9459, 0.1148, 0.3774], ["O", 0.7329, 0.7567, 0.3118], ["Ga", 0.3925, 0.4361, 0.4821], ["Ga", 0.3246, 0.8345, 0.3494], ["Ga", 0.9164, 0.318, 0.2121], ["Ga", 0.952, 0.5897, 0.1995], ["Sr", 0.6268, 0.9838, 0.2654], ["Ga", 0.9602, 0.6891, 0.46], ["O", 0.4405, 0.378, 0.861], ["O", 0.5949, 0.2669, 0.4507], ["Ga", 0.1472, 0.3038, 0.5023], ["Ga", 0.6089, 0.0042, 0.6293], ["Ga", 0.8234, 0.9337, 0.5247], ["O", 0.4482, 0.3437, 0.595], ["O", 0.2256, 0.2665, 0.6346], ["Ga", 0.9017, 0.4052, 0.4436], ["Sr", 0.5985, 0.325, 0.2512], ["Ga", 0.3645, 0.9241, 0.6408], ["O", 0.23, 0.4327, 0.4406], ["O", 0.5864, 0.7469, 0.0899], ["O", 0.88, 0.2639, 0.3603], ["Ga", 0.314, 0.8044, 0.865], ["O", 0.1076, 0.5255, 0.8763], ["Ga", 0.6721, 0.6131, 0.6583], ["O", 0.7273, 0.7756, 0.9066], ["O", 0.8471, 0.2213, 0.7657], ["Ga", 0.6884, 0.6681, 0.182], ["O", 0.3991, 0.5956, 0.1551], ["O", 0.2681, 0.3966, 0.0071], ["O", 0.3231, 0.2029, 0.8209], ["Ga", 0.1776, 0.1649, 0.7524], ["Ga", 0.5659, 0.4673, 0.8378], ["O", 0.9606, 0.1252, 0.2117], ["Ga", 0.8377, 0.0615, 0.0868], ["Ga", 0.782, 0.6214, 0.9176], ["O", 0.3725, 0.5909, 0.5325], ["O", 0.757, 0.0044, 0.9412], ["O", 0.0966, 0.1518, 0.4429], ["O", 0.3959, 0.9348, 0.8036], ["Ga", 0.8208, 0.1975, 0.6088], ["O", 0.8056, 0.9046, 0.1343], ["O", 0.6687, 0.1564, 0.6504], ["Ga", 0.0401, 0.4532, 0.9991], ["Ga", 0.3311, 0.1251, 0.2727], ["O", 0.4851, 0.1281, 0.3071], ["O", 0.2223, 0.2036, 0.1923], ["O", 0.3481, 0.0977, 0.0098], ["O", 0.965, 0.4577, 0.2944], ["Ga", 0.4355, 0.6997, 0.0493], ["Ga", 0.8651, 0.8392, 0.2668], ["O", 0.0202, 0.3812, 0.5434], ["O", 0.357, 0.8358, 0.0238], ["O", 0.0292, 0.3152, 0.0925], ["O", 0.2271, 0.0254, 0.654], ["O", 0.6581, 0.5157, 0.9592], ["Ga", 0.9674, 0.1773, 0.8548], ["O", 0.6182, 0.5695, 0.2888], ["O", 0.7164, 0.1391, 0.1539], ["Ga", 0.4739, 0.1691, 0.4703], ["O", 0.7168, 0.2568, 0.954], ["Ga", 0.6796, 0.2212, 0.8026], ["O", 0.5104, 0.8562, 0.6216], ["O", 0.2769, 0.6798, 0.3392], ["Ga", 0.8042, 0.8999, 0.8276], ["O", 0.4814, 0.7772, 0.3581], ["O", 0.9713, 0.7212, 0.298], ["O", 0.9623, 0.1059, 0.9956], ["Ga", 0.2216, 0.5998, 0.4683], ["O", 0.7934, 0.5976, 0.7556], ["Ga", 0.0637, 0.9506, 0.9235], ["O", 0.8924, 0.0828, 0.5356], ["O", 0.3633, 0.6457, 0.9101], ["Ga", 0.3751, 0.2806, 0.9837], ["O", 0.5354, 0.5973, 0.7436], ["Ga", 0.6704, 0.8805, 0.0197], ["O", 0.1662, 0.8415, 0.8765], ["O", 0.5607, 0.9855, 0.0648], ["O", 0.296, 0.4934, 0.735], ["O", 0.5006, 0.2605, 0.0771], ["O", 0.0776, 0.5573, 0.1141], ["O", 0.8852, 0.4756, 0.9408], ["O", 0.5614, 0.1294, 0.8668], ["Ga", 0.3512, 0.3379, 0.7228], ["Ga", 0.6321, 0.3554, 0.5772], ["Ga", 0.4498, 0.6126, 0.3024], ["Ga", 0.3844, 0.6224, 0.691], ["O", 0.2807, 0.9118, 0.4801], ["Ga", 0.7617, 0.3957, 0.0079], ["O", 0.8231, 0.6356, 0.1056], ["O", 0.3131, 0.1754, 0.4311], ["Ga", 0.574, 0.8166, 0.4847], ["O", 0.4622, 0.0666, 0.5918], ["O", 0.7977, 0.3469, 0.5617], ["Sr", 0.0886, 0.828, 0.6846], ["Ga", 0.416, 0.073, 0.868], ["Ga", 0.2632, 0.5125, 0.8943], ["O", 0.8548, 0.5662, 0.4618], ["O", 0.7815, 0.3845, 0.1612], ["Ga", 0.6054, 0.1423, 0.0302], ["O", 0.8761, 0.9636, 0.3623], ["O", 0.9249, 0.8152, 0.5459]]}, "structure_after_r2scan": {"lattice_angstrom": [[11.733, -0.23, -0.376], [-0.23, 10.933, 0.217], [-0.376, 0.217, 11.952]], "sites_fractional": [["O", 0.7481, 0.9247, 0.6816], ["O", 0.6868, 0.7339, 0.5291], ["O", 0.9438, 0.8341, 0.8648], ["O", 0.6462, 0.9648, 0.4778], ["O", 0.4222, 0.4472, 0.3446], ["O", 0.1355, 0.9992, 0.0533], ["O", 0.2973, 0.7559, 0.7026], ["Ga", 0.7044, 0.615, 0.4216], ["Sr", 0.9686, 0.45, 0.7315], ["O", 0.092, 0.2753, 0.7976], ["O", 0.0892, 0.646, 0.5434], ["O", 0.057, 0.0396, 0.8015], ["O", 0.6495, 0.3708, 0.7441], ["O", 0.6205, 0.5185, 0.5309], ["Ga", 0.0873, 0.1668, 0.1138], ["O", 0.3062, 0.9512, 0.2345], ["Ga", 0.2897, 0.9694, 0.0766], ["Ga", 0.2181, 0.0616, 0.4977], ["Sr", 0.2297, 0.4548, 0.2106], ["Ga", 0.9344, 0.118, 0.3825], ["O", 0.7281, 0.759, 0.3079], ["Ga", 0.3807, 0.4332, 0.4862], ["Ga", 0.3112, 0.8246, 0.345], ["Ga", 0.9278, 0.3237, 0.2166], ["Ga", 0.9664, 0.6034, 0.2155], ["Sr", 0.6254, 0.97, 0.2575], ["Ga", 0.9621, 0.6972, 0.4616], ["O", 0.4394, 0.3673, 0.8657], ["O", 0.5851, 0.2664, 0.4608], ["Ga", 0.1312, 0.3039, 0.5032], ["Ga", 0.6055, 0.9954, 0.6325], ["Ga", 0.8077, 0.9282, 0.5248], ["O", 0.4466, 0.3519, 0.6068], ["O", 0.2257, 0.2492, 0.618], ["Ga", 0.8937, 0.404, 0.4456], ["Sr", 0.6302, 0.3093, 0.2671], ["Ga", 0.3614, 0.9132, 0.6404], ["O", 0.219, 0.4294, 0.439], ["O", 0.5945, 0.7398, 0.0893], ["O", 0.8591, 0.2667, 0.3569], ["Ga", 0.3179, 0.8002, 0.8638], ["O", 0.113, 0.5293, 0.8826], ["Ga", 0.6625, 0.6215, 0.6514], ["O", 0.7173, 0.7773, 0.9004], ["O", 0.8549, 0.2252, 0.7684], ["Ga", 0.6969, 0.6558, 0.1829], ["O", 0.3921, 0.6074, 0.1647], ["O", 0.2831, 0.3973, 0.0174], ["O", 0.3183, 0.1785, 0.8004], ["Ga", 0.1727, 0.1439, 0.7366], ["Ga", 0.5647, 0.4609, 0.8348], ["O", 0.9693, 0.1475, 0.2174], ["Ga", 0.8385, 0.0777, 0.0742], ["Ga", 0.7829, 0.6282, 0.8923], ["O", 0.3587, 0.5946, 0.5347], ["O", 0.7667, 0.0125, 0.9291], ["O", 0.0893, 0.1473, 0.4396], ["O", 0.406, 0.9301, 0.8009], ["Ga", 0.8172, 0.197, 0.6159], ["O", 0.8136, 0.9102, 0.126], ["O", 0.6692, 0.1523, 0.6626], ["Ga", 0.0376, 0.493, 0.0079], ["Ga", 0.3307, 0.119, 0.2725], ["O", 0.4857, 0.1142, 0.3085], ["O", 0.2302, 0.205, 0.1836], ["O", 0.3616, 0.1073, 0.0081], ["O", 0.9845, 0.4601, 0.3067], ["Ga", 0.4394, 0.7028, 0.0518], ["Ga", 0.8617, 0.845, 0.2637], ["O", 0.0085, 0.3713, 0.5505], ["O", 0.3611, 0.8437, 0.0197], ["O", 0.0397, 0.3442, 0.1004], ["O", 0.2131, 0.0025, 0.6439], ["O", 0.6645, 0.5185, 0.9488], ["Ga", 0.9812, 0.1741, 0.8518], ["O", 0.6236, 0.5532, 0.2887], ["O", 0.726, 0.1395, 0.1544], ["Ga", 0.4733, 0.151, 0.4631], ["O", 0.7378, 0.2564, 0.9575], ["Ga", 0.693, 0.2164, 0.81], ["O", 0.5048, 0.8363, 0.6219], ["O", 0.2367, 0.6774, 0.3347], ["Ga", 0.8073, 0.8999, 0.8263], ["O", 0.4711, 0.7657, 0.3581], ["O", 0.9782, 0.7418, 0.3098], ["O", 0.9662, 0.1337, 0.0], ["Ga", 0.2077, 0.5999, 0.4681], ["O", 0.7922, 0.6111, 0.7406], ["Ga", 0.0678, 0.9238, 0.9259], ["O", 0.8827, 0.0854, 0.5384], ["O", 0.373, 0.6425, 0.9138], ["Ga", 0.3912, 0.2859, 0.0038], ["O", 0.5328, 0.5961, 0.7364], ["Ga", 0.6795, 0.8802, 0.0144], ["O", 0.1704, 0.8252, 0.8762], ["O", 0.573, 0.9845, 0.0548], ["O", 0.2898, 0.4846, 0.7402], ["O", 0.5261, 0.2755, 0.0865], ["O", 0.0795, 0.5955, 0.1204], ["O", 0.8868, 0.5009, 0.9401], ["O", 0.5629, 0.1442, 0.8739], ["Ga", 0.3487, 0.326, 0.7224], ["Ga", 0.6239, 0.3539, 0.5856], ["Ga", 0.4684, 0.6002, 0.299], ["Ga", 0.38, 0.6191, 0.6871], ["O", 0.2882, 0.9093, 0.4718], ["Ga", 0.7707, 0.4062, 0.0117], ["O", 0.8354, 0.6472, 0.1311], ["O", 0.3154, 0.1684, 0.4209], ["Ga", 0.5567, 0.8158, 0.485], ["O", 0.4585, 0.0588, 0.5945], ["O", 0.7886, 0.3517, 0.5618], ["Sr", 0.0804, 0.8168, 0.6907], ["Ga", 0.4217, 0.073, 0.8705], ["Ga", 0.2665, 0.5027, 0.8943], ["O", 0.8519, 0.5687, 0.4482], ["O", 0.7951, 0.3946, 0.1601], ["Ga", 0.6131, 0.1539, 0.0316], ["O", 0.852, 0.9703, 0.3607], ["O", 0.9215, 0.8191, 0.5464]]}, "run_times": ["r²SCAN and HSE06 on the channel's crystal in our DFT code (8 atoms): 8 s on 16 vCPUs (Intel Xeon).", "melt, quench and vibrations of the glass with PET-MAD, 6 runs (120 atoms): 3,302 to 3,759 s each on 4 vCPUs (AMD EPYC).", "r²SCAN relaxation of the glass in our DFT code, 6 runs (120 atoms): 122 to 417 s each on 16 vCPUs (AMD EPYC, Intel Xeon).", "levels of the glass in our DFT code, once with HSE06 and twice with dielectric-dependent PBE0, 6 runs (120 atoms): 398 to 7,417 s each on 16 vCPUs (AMD EPYC, Intel Xeon).", "melt and quench of the insulator on the channel with PET-MAD, 10 runs (295 atoms): 1,034 to 2,156 s each on 16 vCPUs (AMD EPYC, Intel Xeon).", "r²SCAN relaxation of the stack in our DFT code, 10 runs (391 atoms): 227 to 566 s each on 16 vCPUs (AMD EPYC, Intel Xeon)."]}